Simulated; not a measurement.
{"formula": "BiPS4", "space_group": "Ibca", "property": "point defect", "of": {"defect": "Fe on Bi's site", "site": ["Bi", "8e", 0, 0.25, 0.1059]}, "method": {"name": "HSE06 supercell at one k-point, with the atoms held where r²SCAN+rVV10 left them after a search in PBEsol, and corrected for its size", "program": "VASP 6.6.1, with our DFT code for the band gap and the permittivities, and pydefect 0.10.1 for the correction", "known_error": "Twelve levels of V to Ni in five semiconductors, none an oxide or halide, lay 0.2 eV too near the valence band on average and up to 0.75."}, "notes": ["Only the nearest neighbours are listed, so longer bonds may be left out.", "The remaining notes are on the crystal's structure and ground state.", "Without spin–orbit coupling, the gap in r²SCAN+rVV10 of a compound of Pb, Bi or Po can be far wider than the real one, as it is in PbTe and Bi₂Te₃.", "With spin–orbit coupling a gap in r²SCAN+rVV10 is usually too narrow, so it needn't be nearer the real one than the gap without."], "caution": "Some of these results are doubtful; see the notes after them.", "values": {"host_band_gap_eV": 2.29, "stable_charges": [3, 2, -1], "further_charges_may_be_stable": true, "transition_levels": [{"charges": "+3/+2", "above_valence_band_eV": 0.26, "below_conduction_band_eV": 2.02}, {"charges": "+2/-1", "above_valence_band_eV": 1.05, "below_conduction_band_eV": 1.24}]}, "structure": {"cell": {"a": 11.058, "b": 10.6, "c": 19.535}, "sites": [["Bi", "8e", 0, 0.25, 0.1059], ["Bi", "8e", 0, 0.25, 0.3624], ["P", "8c", 0.0366, 0, 0.25], ["P", "8d", 0.25, 0.2814, 0], ["S", "16f", 0.0707, 0.0046, 0.6646], ["S", "16f", 0.0958, 0.1108, 0.4964], ["S", "16f", 0.1409, 0.1584, 0.2578], ["S", "16f", 0.2404, 0.1738, 0.0864]], "relaxed_in": "r²SCAN+rVV10", "starting_structure": "a measured one from the Crystallography Open Database"}, "ground_state": {"method": "r²SCAN+rVV10", "program": "our DFT code", "energy_above_hull_meV_per_atom": 0, "magnetic_order": "none"}, "notes_on_the_results": {"notes": ["Charges from +3 to −3 were calculated, in a supercell of 48 atoms whose images lie 10.6 Å apart. There, at one mean-value k-point, away from Γ, VASP relaxed 40 defect structures with PBEsol, and then, with r²SCAN+rVV10, the best at each charge that the defect held. A relaxation stops, often at its first step in the second functional, once it is predicted to gain under 4 meV more in the first or 8 meV in the second, and that gain is counted. One that runs out of steps may have up to 50 meV left. The size correction (after Kumagai and Oba) uses a static permittivity taken as 25 to 96 by axis. In our DFT code's perturbation theory with r²SCAN a polar vibration is too near zero in frequency to fix the permittivity, and that vibration is taken as real and very soft. Of two sites it is on the one that is lowest at a charge of −1, by 0.04 eV in PBEsol. Its other charges were started only there, and on another site its levels may differ.", "VASP then ran HSE06 on seven of the defect's structures and on the perfect cell, with the atoms held. Those are the states that were stable in r²SCAN or might become so, with any other spin that lay lowest in PBEsol but that neither of the two could hold, and the hybrid hasn't tested any other charge. The valence-band top is the perfect cell's highest level, moved by r²SCAN's step from its k-point to the true top, and the gap of 2.3 eV is HSE06's by our DFT code. These values leave out spin–orbit coupling, which narrows the ground state's gap by 0.38 eV.", "As the Fermi level rises through the gap, the defect's charge goes from +3 to +2, then −1. (+3/+2) lies 0.26 eV above the valence-band top and 2.02 eV below the conduction-band bottom. (+2/−1) lies 1.05 eV above the valence-band top and 1.24 eV below the conduction-band bottom. It takes more than one electron at once (negative U), and there the charge +1 lies 1.01 eV higher and 0 lies 0.08 eV higher.", "Counting from the valence-band top, the study from r²SCAN+rVV10's energies, in the same gap, has (+3/+2) at 0.64 eV; (+2/0) at 0.97 eV; (0/−1) at 1.35 eV.", "At a charge of −1, with four unpaired electrons and 95% of the atoms' spin on one Fe, it has 5 S at 2.41 to 2.61 Å, where Bi had 6 S at 2.80 to 2.95 Å (of which 1 S is now 3.62 Å away), and lies 0.7 Å off the site. At a charge of +2, with five unpaired electrons and 86% of the atoms' spin on one Fe, it has 6 S at 2.39 to 2.67 Å, where Bi had 6 S at 2.80 to 2.95 Å, and lies 0.6 Å off the site, and 2 S atoms have moved 1.2 to 1.6 Å off their sites, and two S have formed a bond of 2.04 Å. At a charge of +3, with four unpaired electrons and 91% of the atoms' spin on one Fe, it has 6 S at 2.27 to 2.72 Å, where Bi had 6 S at 2.80 to 2.95 Å, and lies 0.6 Å off the site, and 2 S atoms have moved 1.2 to 1.5 Å off their sites, and two S have formed a bond of 2.03 Å.", "At a charge of +3 at least one starting structure didn't settle, or rearranged the whole cell, and is left out. Where Fe has a partly filled d or f shell, its levels are less sure, since its structures and spins come from semilocal functionals, and a hybrid too can misplace such a shell. That near the valence-band top, and at so high a charge, (+3/+2) may not lie in the gap at all, given the error of the correction for the cell's size.", "In r²SCAN another spin lay about as low at a charge of +3 and +2. The hybrid may not have been run with that spin, so such a charge may be more stable than it seems here.", "The remaining notes are on the crystal's structure and ground state.", "An estimate puts this formula's other structure higher. It rests on a stored DFT result in our DFT code's r²SCAN+D4, shifted by a fit to the scale of our DFT code's r²SCAN+rVV10. Only the shift depends on a structure that a learned potential relaxed.", "The ground state's band edges weren't searched for again with spin–orbit coupling, so its gap with that may be too wide."]}, "run_times": {"this_property": ["Our DFT code, r²SCAN single point (48 atoms, 12 k-points): 49 s on 4 vCPUs (AMD EPYC).", "Our DFT code, r²SCAN single point (48 atoms, 32 k-points): 18 s on 16 vCPUs (AMD EPYC).", "Our DFT code, r²SCAN single point with band energies, 4 runs (48 atoms): from 14 s (12 k-points, bands at 4 k-points) to 41 s (12 k-points, bands at 37 k-points) on 16 vCPUs (AMD EPYC), summing to 89 s.", "Our DFT code, HSE06 single point with band energies (48 atoms, 9 k-points, bands at 2 k-points): 4.8 min on 32 vCPUs (AMD EPYC).", "Our DFT code, r²SCAN DFPT Γ-point phonons, permittivity and Born charges with their ground state (48 atoms, 16 k-points, further k-points of its own for the field's response): 6.0 min on 16 vCPUs (AMD EPYC).", "Our DFT code, r²SCAN DFPT Γ-point phonons with their ground state (48 atoms, 72 k-points): 21 min on 16 vCPUs (AMD EPYC).", "pydefect, finite-size charge corrections, 52 runs: 2 to 4 s each on 4 vCPUs (AMD EPYC), summing to 1.9 min.", "Its runs, timed or not, include those on the perfect crystal, and the semilocal search for the defect's structures."]}}